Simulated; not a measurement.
{"formula": "La3InO", "space_group": "Pm-3m", "property": "magnetic ground state among collinear orders", "method": {"name": "r²SCAN+rVV10", "program": "dft", "known_error": "On metals with no moment on V to Ni or in an f shell in our tests, it told rightly whether a magnet has a net moment or is an antiferromagnet in 4 of 7, gave moments to 7 of 18 that have no magnetic order, and made weak magnets' moments several times too large. Its competing phases and elements may have used one too. Put on one zero, their energies agreed within 0.13 meV per atom in nine of ten, but about one magnetic run in fifty ended in another state."}, "structure": {"cell": {"a": 5.062}, "sites": [["La", "3c", 0, 0.5, 0.5], ["In", "1a", 0, 0, 0], ["O", "1b", 0.5, 0.5, 0.5]], "relaxed_in": "r²SCAN+rVV10", "starting_structure": "a calculated one from the Alexandria database"}, "values": {"magnetic_order": "none", "kind_of_order_is_decided_in_this_method": true, "net_moment_μB_per_formula_unit": 0.0}, "ground_state": {"method": "r²SCAN+rVV10", "program": "dft", "energy_above_hull_meV_per_atom": 0}, "notes_on_the_results": {"notes": ["Weak moments appear on a coarse mesh of k-points, but not on the finest."]}}